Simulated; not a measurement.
{"formula": "Bi5Sb2O12", "space_group": "C2/m", "property": "plasma frequency and Fermi velocity", "method": {"name": "r²SCAN", "program": "The DFT code and BoltzTraP2 26.3.1", "known_error": "In our tests on 28 metals, its plasma frequencies missed the measured ones by 13% in the median and were mostly too high, most of all in the magnets Fe and FeSn, at 1.7 and 2.6 times the measured."}, "notes": ["BoltzTraP2 interpolated the bands from 516 irreducible k-points. The sums over the Fermi surface are at 300 K, without spin–orbit coupling. The plasma frequency is Drude's, unscreened. All electrons are taken to have one mean free path λ, which isn't calculated. Correlations that make electrons heavier are left out."], "values": {"plasma_frequency_eV": 1.69, "rms_fermi_velocity_1e5_m_per_s": 4.57, "resistivity_times_mean_free_path_1e-16_ohm_m2": 80.0, "lowest_plasma_frequency_eV": 0.86, "highest_plasma_frequency_eV": 2.52, "resistivity_times_mean_free_path_along_best_axis_1e-16_ohm_m2": 37.6, "resistivity_times_mean_free_path_along_worst_axis_1e-16_ohm_m2": 241}, "structure": {"cell": {"a": 13.301, "b": 6.184, "c": 7.687, "beta": 110.03}, "sites": [["Bi", "2a", 0, 0, 0], ["Bi", "4i", 0.2879, 0, 0.1509], ["Bi", "4i", 0.3085, 0, 0.6862], ["Sb", "4h", 0, 0.2459, 0.5], ["O", "4i", 0.0051, 0, 0.3261], ["O", "4i", 0.4969, 0, 0.6729], ["O", "8j", 0.1488, 0.241, 0.0982], ["O", "8j", 0.1602, 0.2626, 0.6071]], "relaxed_in": "r²SCAN", "starting_structure": "a calculated one from the Alexandria database"}, "ground_state": {"method": "r²SCAN", "program": "dft", "energy_above_hull_meV_per_atom": 128, "magnetic_order": "none"}, "notes_on_the_results": {"notes": ["The plasma frequency is 2.52 eV along b, 1.22 at 15° from c and 0.86 at 15° from the normal to the bc plane, with a root mean square of 1.69. On their own k-mesh, these sums have 0.082 states per eV and atom at the Fermi level.", "The resistivity times λ is 37.6 × 10⁻¹⁶ Ω m² along b, 148 at 16° from c and 241 at 16° from the normal to the bc plane, with a harmonic mean of 80.0.", "The remaining notes are on the crystal's structure and ground state.", "Spin–orbit coupling takes the ground state's density of states at the Fermi level from 0.08 to 0.15 per eV per atom."]}, "run_times": {"this_property": ["r²SCAN single point with band energies, 5 runs (19 atoms, 180 k-points): from 18 s (bands at 72 k-points) to 60 s (bands at 516 k-points) on 16 vCPUs, summing to 2.9 min.", "BoltzTraP2, band interpolation and Boltzmann transport, 3 runs (19 atoms, 2 bands): from 1 s (216 irreducible k-points) to 2 s (516 irreducible k-points) on 4 vCPUs (AMD EPYC), summing to 5 s.", "Together these used 46 vCPU-minutes."]}}